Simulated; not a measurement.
{"formula": "MgHfCoIr", "space_group": "F-43m", "property": "magnetic moments under pressure", "method": {"name": "r²SCAN, from cells of slightly less and more volume with the shape and atoms relaxed, at 0 K", "program": "dft", "known_error": "In our tests of r²SCAN on three strongly magnetic metals, the net moment's fall with pressure was within 12% of the measured one in two of them, but three times too small in YFe₂, and in 29 crystals whose d ln m/d ln V was 1 or more, another meta-GGA found no magnetic order in half, and typically differed by a factor of two in the rest."}, "notes": ["The values leave out spin–orbit coupling.", "The remaining notes are on the crystal's structure and ground state.", "r²SCAN puts the magnetic metals Cr, Fe and Co too low in energy beside many of their compounds, so one that has been made can seem unstable, most of all where that element is among its competing phases.", "A non-collinear magnetic order, of which none was calculated, may be lower.", "r²SCAN can give a metal moments that are too large, or that the real one lacks, and can choose the wrong order."], "caution": "The crystal's structure or ground state is in some doubt; see the notes after the results.", "structure": {"cell": {"a": 6.276}, "sites": [["Mg", "4a", 0, 0, 0], ["Hf", "4b", 0.5, 0.5, 0.5], ["Co", "4c", 0.25, 0.25, 0.25], ["Ir", "4d", 0.75, 0.75, 0.75]], "relaxed_in": "r²SCAN", "starting_structure": "a calculated one from the Alexandria database"}, "values": {"log_moment_slope_with_log_volume": 2.19, "hydrostatic_bulk_modulus_GPa": 154}, "ground_state": {"method": "r²SCAN", "program": "dft", "energy_above_hull_meV_per_atom": 17, "magnetic_order": "antiferromagnetic"}, "notes_on_the_results": {"notes": ["With 2% less and more volume (steps of 0.02 in ln V), and the shape and atoms relaxed, in the same magnetic order, the pressure changes by +3.21 and −2.94 GPa, which is a bulk modulus of 154 GPa.", "The integral of the spin density's size, which is 0.48 μB per atom, changes by −4.54% when squeezed and by +4.23% when stretched, so d ln m/d ln V is 2.19.", "The remaining notes are on the crystal's structure and ground state.", "In its magnetic order, a distortion strains the crystal by up to 0.6%, which is averaged out in the structure that is given."]}, "run_times": {"this_property": ["r²SCAN relaxation in a fixed cell, 5 runs (8 atoms, 720 k-points, spin-polarised, 1 step): 18 to 31 s each on 16 vCPUs, summing to 2.0 min."]}}